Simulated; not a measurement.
{"material": "Ge/GaAs₀.₇₅Sb₀.₂₅ on GaAs(110)", "family": "junctions between semiconductors of different families", "design": {"substrate": "GaAs", "face": "110", "first": "Ge", "second": "GaAs0.75Sb0.25"}, "junction": "Ge/GaAs₀.₇₅Sb₀.₂₅ on GaAs(110)", "substrate": "GaAs", "face": "110", "method": "VASP. Each layer is strained to the substrate's lattice and relaxed in r²SCAN+rVV10. Its band edges are HSE06's, plus the shift that spin–orbit coupling gives the valence edge in r²SCAN. A superlattice of the two, relaxed in r²SCAN, lines them up. An alloy's conduction edge is the centre of its lowest unfolded valley. Its valence edge comes from the centre of its cell's three top levels, split again by the standard three-band formula, with its parents' calculated splitting under this strain and the cell's own strength of spin–orbit coupling.", "check_against_measurements": {"summary": "Against 14 measured junctions between families, the barrier for holes missed by 0.38 eV on average and by up to 0.75. Ten have germanium or its tin alloy as one side, six of them from one laboratory, and all ten steps came out too large in size. Only two join a III–V to a II–VI, and both came out about 0.2 eV too small. The other two, with silicon and copper chloride, came out 0.6 eV too small, and silicon-rich layers were left out of these rules after that was seen. Ten were measured on (001), where the offset depends on the interface's make-up, and all were calculated on (110). Barriers for electrons missed by 0.34 on average, their changes were no better than predicting none, and the gaps weren't scored.", "properties": {"barrier for holes": {"bar": "missed, with values 0.38 eV off on average against a bar of 0.34, though its error in a change is 0.17 where predicting no change has 0.49", "least_change_taken_as_resolved": "0.65 eV"}}, "failed": {"barrier for electrons": "an error in a change of 0.34 eV, against a bar of 0.17 and 0.33 for predicting no change"}}, "limits": "The atoms are at rest and the interfaces abrupt. Each layer is taken as coherent and uniform, whether or not it could be grown so. This method's gaps are mostly too small, by up to about 0.3 eV in cubic III–V compounds, 0.5 in cubic II–VI ones and 0.9 in ZnO, so it can close a narrow gap that is really open. Real interfaces between families mix and dope each other, which is left out. Against the centre of the top levels in cells of 256 atoms, in r²SCAN without spin–orbit coupling, an alloy's valence edge was mostly within 0.04 eV, but up to 0.12 too low in alloys of very unlike anions, whose highest, partly localised level lay up to 0.18 above it. The small cell also mixes the valleys, so the conduction edge can lie 0.3 eV above the cell's lowest level, and is then uncertain by about 0.1.", "definition": "A barrier is the step in energy that a carrier meets in passing from the first layer into the second, as the mean of the superlattice's two interfaces. For electrons it is the second layer's conduction edge less the first's, and for holes the first layer's valence edge less the second's.", "barriers_eV": {"HSE06": {"electrons": 0.053, "holes": 0.221}, "HSE06 with spin–orbit coupling": {"electrons": 0.053, "holes": 0.195}}, "alignment_as_calculated": "of type I, with both carriers in the first layer, though its smaller barrier is near enough to zero for the method's error to change the type", "first_layer": {"material": "Ge", "cell": "four atoms", "unstrained_a_by_Vegards_law_A": 5.65, "mean_strain_in_plane_percent": 0.02, "strain_along_growth_axis_percent": 0.04, "mean_tensile_stress_in_plane_GPa": -0.0, "mean_bond_lengths_A": {"Ge–Ge": 2.447}, "band_gap_eV": {"HSE06": 0.806, "HSE06 with spin–orbit coupling": 0.711}, "HSE06_valleys_above_conduction_edge_eV": {"L": [0.0, 0.0, -0.0, -0.0], "Γ": [0.08], "Δ": [0.24, 0.24, 0.24], "X": [0.44, 0.44, 0.44]}, "r2SCAN_splitting_of_top_two_valence_bands_eV": 0.002, "structure_before_relaxing": {"cell_A": [[3.996, 0.0, 0.0], [0.0, 5.651, 0.0], [0.0, 0.0, 3.995]], "symbols": ["Ge", "Ge", "Ge", "Ge"], "positions_A": [[0.0, 0.0, 0.999], [0.0, 1.413, 2.996], [1.998, 2.826, 2.996], [1.998, 4.238, 0.999]]}, "structure_after_relaxing": {"cell_A": [[3.996, 0.0, 0.0], [0.0, 5.651, 0.0], [0.0, 0.0, 3.997]], "symbols": ["Ge", "Ge", "Ge", "Ge"], "positions_A": [[0.0, 0.0, 0.999], [-0.0, 1.413, 2.998], [1.998, 2.826, 2.998], [1.998, 4.238, 0.999]]}}, "second_layer": {"material": "GaAs0.75Sb0.25", "cell": "one special quasirandom structure of 32 atoms", "unstrained_a_by_Vegards_law_A": 5.766, "mean_strain_in_plane_percent": -1.99, "strain_along_growth_axis_percent": 1.26, "mean_tensile_stress_in_plane_GPa": -3.1, "mean_bond_lengths_A": {"Ga–As": 2.443, "Ga–Sb": 2.577}, "band_gap_eV": {"HSE06": 1.081, "HSE06 with spin–orbit coupling": 0.959}, "HSE06_valleys_above_conduction_edge_eV": {"Γ": [0.0], "L": [0.46, 0.45, 0.12, 0.12], "Δ": [0.59, 0.57, 0.3], "X": [0.66, 0.66, 0.31]}, "splitting_of_top_two_valence_bands_from_its_parents_under_this_strain_eV": 0.134, "small_cells_own_highest_level_above_the_valence_edge_eV": 0.061, "structure_before_relaxing": {"cell_A": [[7.992, 0.0, 0.0], [0.0, 11.302, 0.0], [0.0, 0.0, 8.254]], "symbols": ["Ga", "As", "Ga", "As", "Ga", "As", "Ga", "As", "Ga", "As", "Ga", "As", "Ga", "Sb", "Ga", "As", "Ga", "As", "Ga", "As", "Ga", "Sb", "Ga", "Sb", "Ga", "As", "Ga", "As", "Ga", "Sb", "Ga", "As"], "positions_A": [[0.0, 0.0, 1.032], [0.0, 1.413, 3.095], [1.998, 2.826, 3.095], [1.998, 4.238, 1.032], [0.0, 0.0, 5.158], [0.0, 1.413, 7.222], [1.998, 2.826, 7.222], [1.998, 4.238, 5.158], [0.0, 5.651, 1.032], [0.0, 7.064, 3.095], [1.998, 8.476, 3.095], [1.998, 9.889, 1.032], [0.0, 5.651, 5.158], [0.0, 7.064, 7.222], [1.998, 8.476, 7.222], [1.998, 9.889, 5.158], [3.996, 0.0, 1.032], [3.996, 1.413, 3.095], [5.994, 2.826, 3.095], [5.994, 4.238, 1.032], [3.996, 0.0, 5.158], [3.996, 1.413, 7.222], [5.994, 2.826, 7.222], [5.994, 4.238, 5.158], [3.996, 5.651, 1.032], [3.996, 7.064, 3.095], [5.994, 8.476, 3.095], [5.994, 9.889, 1.032], [3.996, 5.651, 5.158], [3.996, 7.064, 7.222], [5.994, 8.476, 7.222], [5.994, 9.889, 5.158]]}, "structure_after_relaxing": {"cell_A": [[7.992, 0.0, 0.0], [0.0, 11.302, 0.0], [0.0, 0.0, 8.257]], "symbols": ["Ga", "As", "Ga", "As", "Ga", "As", "Ga", "As", "Ga", "As", "Ga", "As", "Ga", "Sb", "Ga", "As", "Ga", "As", "Ga", "As", "Ga", "Sb", "Ga", "Sb", "Ga", "As", "Ga", "As", "Ga", "Sb", "Ga", "As"], "positions_A": [[0.015, 0.015, 1.051], [0.015, 1.369, 3.082], [1.99, 2.789, 3.091], [1.981, 4.196, 1.078], [-0.001, 0.034, 5.143], [0.019, 1.377, 7.243], [1.914, 2.907, 7.227], [1.979, 4.195, 5.112], [0.005, 5.613, 1.142], [0.015, 7.08, 3.077], [1.983, 8.49, 3.079], [1.982, 9.9, 1.078], [0.09, 5.692, 5.049], [0.015, 7.07, 7.238], [1.998, 8.675, 7.235], [1.984, 9.906, 5.111], [3.984, -0.062, 1.135], [3.978, 1.376, 3.077], [5.998, 2.712, 3.017], [6.011, 4.202, 1.095], [3.998, -0.032, 5.053], [3.987, 1.374, 7.24], [6.089, 2.844, 7.329], [6.006, 4.198, 5.124], [3.99, 5.587, 1.126], [3.978, 7.074, 3.077], [6.005, 8.464, 3.095], [6.011, 9.898, 1.077], [3.9, 5.668, 5.064], [3.979, 7.069, 7.24], [5.992, 8.648, 7.221], [6.008, 9.902, 5.111]]}}, "superlattice_before_relaxing": {"cell_A": [[7.992, 0.0, 0.0], [0.0, 11.302, 0.0], [0.0, 0.0, 32.502]], "symbols": ["Ge", "Ge", "Ge", "Ge", "Ge", "Ge", "Ge", "Ge", "Ge", "Ge", "Ge", "Ge", "Ge", "Ge", "Ge", "Ge", "Ge", "Ge", "Ge", "Ge", "Ge", "Ge", "Ge", "Ge", "Ge", "Ge", "Ge", "Ge", "Ge", "Ge", "Ge", "Ge", "Ge", "Ge", "Ge", "Ge", "Ge", "Ge", "Ge", "Ge", "Ge", "Ge", "Ge", "Ge", "Ge", "Ge", "Ge", "Ge", "Ge", "Ge", "Ge", "Ge", "Ge", "Ge", "Ge", "Ge", "Ge", "Ge", "Ge", "Ge", "Ge", "Ge", "Ge", "Ge", "Ga", "As", "Ga", "As", "Ga", "As", "Ga", "As", "Ga", "As", "Ga", "As", "Ga", "Sb", "Ga", "As", "Ga", "As", "Ga", "As", "Ga", "Sb", "Ga", "Sb", "Ga", "As", "Ga", "As", "Ga", "Sb", "Ga", "As", "Ga", "As", "Ga", "As", "Ga", "As", "Ga", "As", "Ga", "As", "Ga", "As", "Ga", "Sb", "Ga", "As", "Ga", "As", "Ga", "As", "Ga", "Sb", "Ga", "Sb", "Ga", "As", "Ga", "As", "Ga", "Sb", "Ga", "As"], "positions_A": [[0.0, 0.0, 0.999], [0.0, 1.413, 2.998], [1.998, 2.826, 2.998], [1.998, 4.238, 0.999], [0.0, 0.0, 4.996], [0.0, 1.413, 6.994], [1.998, 2.826, 6.994], [1.998, 4.238, 4.996], [0.0, 0.0, 8.993], [0.0, 1.413, 10.991], [1.998, 2.826, 10.991], [1.998, 4.238, 8.993], [0.0, 0.0, 12.99], [0.0, 1.413, 14.988], [1.998, 2.826, 14.988], [1.998, 4.238, 12.99], [0.0, 5.651, 0.999], [0.0, 7.064, 2.998], [1.998, 8.477, 2.998], [1.998, 9.889, 0.999], [0.0, 5.651, 4.996], [0.0, 7.064, 6.994], [1.998, 8.477, 6.994], [1.998, 9.889, 4.996], [0.0, 5.651, 8.993], [0.0, 7.064, 10.991], [1.998, 8.477, 10.991], [1.998, 9.889, 8.993], [0.0, 5.651, 12.99], [0.0, 7.064, 14.988], [1.998, 8.477, 14.988], [1.998, 9.889, 12.99], [3.996, 0.0, 0.999], [3.996, 1.413, 2.998], [5.994, 2.826, 2.998], [5.994, 4.238, 0.999], [3.996, 0.0, 4.996], [3.996, 1.413, 6.994], [5.994, 2.826, 6.994], [5.994, 4.238, 4.996], [3.996, 0.0, 8.993], [3.996, 1.413, 10.991], [5.994, 2.826, 10.991], [5.994, 4.238, 8.993], [3.996, 0.0, 12.99], [3.996, 1.413, 14.988], [5.994, 2.826, 14.988], [5.994, 4.238, 12.99], [3.996, 5.651, 0.999], [3.996, 7.064, 2.998], [5.994, 8.477, 2.998], [5.994, 9.889, 0.999], [3.996, 5.651, 4.996], [3.996, 7.064, 6.994], [5.994, 8.477, 6.994], [5.994, 9.889, 4.996], [3.996, 5.651, 8.993], [3.996, 7.064, 10.991], [5.994, 8.477, 10.991], [5.994, 9.889, 8.993], [3.996, 5.651, 12.99], [3.996, 7.064, 14.988], [5.994, 8.477, 14.988], [5.994, 9.889, 12.99], [0.015, 0.015, 17.038], [0.015, 1.369, 19.07], [1.99, 2.789, 19.079], [1.981, 4.196, 17.066], [7.991, 0.034, 21.13], [0.019, 1.377, 23.23], [1.914, 2.907, 23.215], [1.979, 4.195, 21.1], [0.005, 5.613, 17.129], [0.015, 7.08, 19.064], [1.983, 8.49, 19.067], [1.982, 9.9, 17.065], [0.09, 5.692, 21.036], [0.015, 7.07, 23.226], [1.998, 8.675, 23.222], [1.984, 9.906, 21.099], [3.984, 11.24, 17.123], [3.978, 1.376, 19.065], [5.998, 2.712, 19.004], [6.011, 4.202, 17.082], [3.998, 11.27, 21.041], [3.987, 1.374, 23.227], [6.089, 2.844, 23.316], [6.006, 4.198, 21.111], [3.99, 5.587, 17.113], [3.978, 7.074, 19.065], [6.005, 8.464, 19.083], [6.011, 9.898, 17.065], [3.9, 5.668, 21.052], [3.979, 7.069, 23.227], [5.992, 8.648, 23.208], [6.008, 9.902, 21.098], [0.015, 0.015, 25.296], [0.015, 1.369, 27.327], [1.99, 2.789, 27.336], [1.981, 4.196, 25.323], [7.991, 0.034, 29.388], [0.019, 1.377, 31.487], [1.914, 2.907, 31.472], [1.979, 4.195, 29.357], [0.005, 5.613, 25.387], [0.015, 7.08, 27.322], [1.983, 8.49, 27.324], [1.982, 9.9, 25.323], [0.09, 5.692, 29.293], [0.015, 7.07, 31.483], [1.998, 8.675, 31.479], [1.984, 9.906, 29.356], [3.984, 11.24, 25.38], [3.978, 1.376, 27.322], [5.998, 2.712, 27.261], [6.011, 4.202, 25.34], [3.998, 11.27, 29.298], [3.987, 1.374, 31.485], [6.089, 2.844, 31.574], [6.006, 4.198, 29.369], [3.99, 5.587, 25.37], [3.978, 7.074, 27.322], [6.005, 8.464, 27.34], [6.011, 9.898, 25.322], [3.9, 5.668, 29.309], [3.979, 7.069, 31.484], [5.992, 8.648, 31.465], [6.008, 9.902, 29.355]]}, "superlattice_after_relaxing": {"cell_A": [[7.992, 0.0, 0.0], [0.0, 11.302, 0.0], [0.0, 0.0, 32.502]], "symbols": ["Ge", "Ge", "Ge", "Ge", "Ge", "Ge", "Ge", "Ge", "Ge", "Ge", "Ge", "Ge", "Ge", "Ge", "Ge", "Ge", "Ge", "Ge", "Ge", "Ge", "Ge", "Ge", "Ge", "Ge", "Ge", "Ge", "Ge", "Ge", "Ge", "Ge", "Ge", "Ge", "Ge", "Ge", "Ge", "Ge", "Ge", "Ge", "Ge", "Ge", "Ge", "Ge", "Ge", "Ge", "Ge", "Ge", "Ge", "Ge", "Ge", "Ge", "Ge", "Ge", "Ge", "Ge", "Ge", "Ge", "Ge", "Ge", "Ge", "Ge", "Ge", "Ge", "Ge", "Ge", "Ga", "As", "Ga", "As", "Ga", "As", "Ga", "As", "Ga", "As", "Ga", "As", "Ga", "Sb", "Ga", "As", "Ga", "As", "Ga", "As", "Ga", "Sb", "Ga", "Sb", "Ga", "As", "Ga", "As", "Ga", "Sb", "Ga", "As", "Ga", "As", "Ga", "As", "Ga", "As", "Ga", "As", "Ga", "As", "Ga", "As", "Ga", "Sb", "Ga", "As", "Ga", "As", "Ga", "As", "Ga", "Sb", "Ga", "Sb", "Ga", "As", "Ga", "As", "Ga", "Sb", "Ga", "As"], "positions_A": [[0.007, 0.072, 1.042], [-0.003, 1.505, 3.029], [1.998, 2.9, 3.03], [1.975, 4.242, 0.986], [0.001, 0.056, 5.009], [0.0, 1.478, 7.013], [1.998, 2.896, 7.03], [2.001, 4.315, 5.03], [0.0, 0.072, 9.021], [-0.0, 1.477, 11.026], [1.997, 2.892, 11.043], [1.996, 4.304, 9.038], [0.0, 0.078, 13.035], [-0.005, 1.435, 15.07], [1.998, 2.842, 15.014], [1.997, 4.313, 13.045], [0.003, 5.658, 1.139], [-0.002, 7.142, 3.065], [1.992, 8.541, 3.017], [1.985, 9.956, 1.022], [-0.0, 5.722, 5.052], [0.001, 7.136, 7.041], [1.997, 8.549, 7.036], [2.002, 9.948, 5.026], [-0.001, 5.72, 9.033], [0.0, 7.133, 11.026], [1.996, 8.547, 11.039], [1.997, 9.96, 9.037], [-0.002, 5.725, 13.02], [-0.005, 7.074, 15.05], [1.997, 8.474, 14.995], [1.997, 9.963, 13.042], [3.993, -0.001, 1.158], [3.999, 1.502, 3.071], [5.995, 2.907, 3.071], [6.018, 4.242, 1.038], [3.995, 0.065, 5.045], [3.995, 1.48, 7.038], [5.993, 2.893, 7.042], [5.991, 4.318, 5.057], [3.994, 0.069, 9.032], [3.994, 1.478, 11.026], [5.993, 2.889, 11.037], [5.994, 4.304, 9.041], [3.994, 0.078, 13.025], [4.0, 1.436, 15.05], [5.992, 2.851, 14.985], [5.993, 4.315, 13.024], [3.994, 5.614, 1.096], [3.999, 7.134, 3.018], [6.001, 8.553, 2.999], [6.009, 9.951, 0.98], [3.996, 5.735, 5.032], [3.995, 7.138, 7.034], [5.994, 8.548, 7.032], [5.99, 9.95, 5.019], [3.996, 5.719, 9.028], [3.994, 7.133, 11.025], [5.994, 8.547, 11.042], [5.994, 9.96, 9.036], [3.996, 5.727, 13.023], [3.999, 7.074, 15.058], [5.993, 8.489, 15.012], [5.993, 9.966, 13.047], [0.004, -0.051, 17.004], [0.018, 1.288, 19.048], [1.993, 2.722, 19.049], [1.999, 4.191, 17.072], [7.991, -0.024, 21.113], [0.021, 1.31, 23.208], [1.917, 2.836, 23.18], [1.975, 4.123, 21.068], [0.0, 5.618, 16.995], [0.019, 7.009, 19.009], [1.992, 8.429, 19.046], [1.999, 9.835, 17.032], [0.09, 5.623, 20.984], [0.015, 6.998, 23.181], [1.999, 8.602, 23.184], [1.982, 9.846, 21.07], [3.99, 11.254, 16.971], [3.974, 1.291, 19.001], [5.995, 2.637, 18.941], [5.991, 4.185, 17.04], [3.998, 11.204, 20.995], [3.99, 1.305, 23.185], [6.092, 2.775, 23.27], [6.008, 4.122, 21.055], [3.994, 5.628, 17.015], [3.975, 7.005, 19.049], [5.999, 8.388, 19.081], [5.991, 9.83, 17.073], [3.899, 5.587, 21.019], [3.98, 6.996, 23.19], [5.992, 8.575, 23.17], [6.011, 9.841, 21.074], [0.014, -0.058, 25.265], [0.015, 1.304, 27.288], [1.991, 2.72, 27.28], [1.982, 4.129, 25.277], [7.992, -0.048, 29.334], [0.023, 1.341, 31.416], [1.907, 2.899, 31.443], [1.979, 4.119, 29.295], [0.006, 5.543, 25.346], [0.015, 7.005, 27.288], [1.986, 8.413, 27.273], [1.983, 9.83, 25.281], [0.089, 5.61, 29.261], [0.021, 7.058, 31.426], [2.0, 8.686, 31.468], [1.984, 9.827, 29.297], [3.985, 11.171, 25.342], [3.98, 1.307, 27.288], [5.997, 2.649, 27.217], [6.011, 4.133, 25.292], [3.997, 11.188, 29.262], [3.984, 1.351, 31.432], [6.097, 2.815, 31.581], [6.004, 4.117, 29.337], [3.991, 5.517, 25.332], [3.981, 6.998, 27.286], [6.006, 8.391, 27.283], [6.01, 9.826, 25.277], [3.9, 5.586, 29.272], [3.975, 7.055, 31.416], [5.992, 8.644, 31.43], [6.009, 9.825, 29.287]]}, "run_times": ["r²SCAN+rVV10 relaxation of a strained layer in VASP, 2 runs (4 to 32 atoms): 121 to 1,529 s each on 16 vCPUs (AMD EPYC).", "r²SCAN and HSE06 levels of a strained layer in VASP, 2 runs (4 to 32 atoms): 413 to 3,413 s each on 16 vCPUs (AMD EPYC).", "r²SCAN levels of a strained layer, without and with spin–orbit coupling, in VASP, 2 runs (4 to 32 atoms): 45 to 624 s each on 16 vCPUs (AMD EPYC, Intel Xeon).", "r²SCAN relaxation of the superlattice in VASP (128 atoms): 3,297 s on 60 vCPUs (AMD EPYC)."]}